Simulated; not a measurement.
{"material": "amorphous SiO₂/largely crystalline HfO₂ with an oxide layer of 50% Hg and 50% Ta", "family": "dipole layers between amorphous silica and largely crystalline hafnia", "design": {"dopant": "Hg", "codopant": "Ta", "share": 50}, "added_cations_1e14_per_cm2": {"Hg": 3.63, "Ta": 3.63}, "method": "Learned potentials made this structure. NEP89 quenched the two films, and PET-MAD relaxed them, and then, with every mass set to 25 u, melted the middle of the stack at 5000 K, held it at 3200 K for 4.5 ps, cooled it to 1400 K in 9 ps and then to 100 K, and relaxed it. r²SCAN at 500 eV (PAW, Γ point, dipole correction) then relaxed it for up to 12 steps, towards 0.12 eV/Å. Atoms tagged 0 stayed where the potentials put them, and those tagged 2 moved as one body. The undoped stacks' and crystalline oxides' values were calculated beforehand in the DFT code, with the same PAW files. A threshold shift is the vacuum step of a blank, which is the same stack with a layer of HfO₂, less this stack's.", "check_against_measurements": "This method missed its check: for six elements, differences between mean shifts were 0.32 V off, where 0.25 was allowed and predicting no change gives 0.44. That supports a large change's direction, and not its size. The other quantities are unchecked. No measured shift was compared for Hg.", "limits": "There is no silicon channel, gate metal or fixed charge, and the layer was put at the interface by hand. The potentials have no explicit long-range electrostatics. PET-MAD's energies favour large dipoles more than r²SCAN's do, so it probably exaggerates differences between layers. The slab's free faces can set its gap. The melt's height is fixed by an assumed volume for each oxide, which the added thickness mostly repeats.", "note": "This is one small glass. Its step scatters from glass to glass by 0.6 to 1.2 V, depending on the layer, so only the mean of many is a prediction. A state's shares are as the DFT code divides it among the atoms, and another division would give other shares.", "zero_of_the_shifts": "The blank only adds HfO₂ to HfO₂, which should shift nothing, yet its vacuum step lies 0.26 ± 0.05 V from that of the stack with no layer, for an unknown cause. So the zero of these shifts is unsure by about that much, and those from the blank were mostly more negative than the measured ones.", "r2SCAN": {"vacuum_step_hafnia_less_silica_eV": -1.233, "slab_gap_eV": 3.051, "highest_filled_state_shares": {"O": 0.95, "Si": 0.0, "Hf": 0.05, "Ta": 0.0, "Hg": 0.0}, "lowest_empty_state_shares": {"O": 0.48, "Si": 0.0, "Hf": 0.04, "Ta": 0.05, "Hg": 0.43}, "threshold_shift_V": 0.227, "largest_force_left_eV_per_angstrom": 0.78, "dopants": {"Hg": {"effective_coordination_number": 2.57, "oxygen_bond_angstrom": 2.092, "share_of_its_oxygens_on_Si": 0.2, "share_of_its_oxygens_on_Hf": 0.4}, "Ta": {"effective_coordination_number": 4.86, "oxygen_bond_angstrom": 1.921, "share_of_its_oxygens_on_Si": 0.33, "share_of_its_oxygens_on_Hf": 0.33}}, "Si_O_Si_bridges": 44, "oxygens_on_one_Si": 8, "O_O_bonds": 0}, "structure_from_the_learned_potentials": {"cell_angstrom": [10.5, 10.5, 30.0], "elements": "O Si O Si O O O O O O Si O Si O O O O Si O Si O O O Si O O Si O O O O Si Si Si O O Si O Si O O O O O O O Si Si Si O Si O Si Si O Si O O O O Si O Si Si O O O O O O Si O O Hf O O Hf Hf Hf Hf O Hf O O Hf O Hf Hf Hf Hf O Hf O O O Hf O O Hf Hf O O O O O O O O O O O Hf Hf O O O O O Hf O Hf Hf O Hf Hf O O O Hf O O O O O O O Hf O O O O O O O O O O Ta Ta O O Hg O O O O Hg Ta O Hg O Hg O O O Ta", "tags": "0111001110100100101001000110011000001110001100011101000001111011111110112112122221121222211112211221122221221212112122212112111222211211111212111111111111111111111111", "positions_angstrom": [[3.092, 1.121, 7.852], [8.442, 8.66, 10.796], [5.193, 5.697, 10.247], [4.752, 8.956, 13.047], [2.183, 6.984, 6.061], [3.866, 6.94, 8.102], [1.364, 2.341, 9.651], [9.753, 8.34, 9.898], [4.636, 3.738, 12.033], [9.058, 6.115, 8.77], [2.778, 0.127, 11.631], [5.565, 9.463, 7.694], [1.804, 0.98, 8.818], [0.306, 6.196, 10.882], [3.583, 2.873, 6.038], [0.832, 9.074, 6.7], [9.571, 3.61, 10.438], [8.568, 6.41, 7.26], [2.341, 0.047, 10.042], [7.041, 9.083, 8.255], [3.903, 4.361, 8.335], [6.63, 5.378, 12.507], [1.005, 6.893, 8.373], [4.42, 4.039, 6.821], [9.868, 6.897, 6.37], [0.282, 2.991, 18.713], [5.801, 4.62, 11.329], [9.535, 0.22, 5.691], [8.294, 2.97, 8.321], [10.371, 1.551, 11.763], [5.446, 7.635, 12.434], [8.001, 0.454, 6.224], [0.483, 0.132, 6.426], [3.167, 1.306, 6.247], [6.786, 10.088, 5.486], [8.024, 4.979, 6.637], [4.129, 2.596, 13.114], [9.368, 9.195, 15.147], [6.984, 1.84, 14.262], [7.524, 7.674, 7.502], [7.779, 2.079, 6.046], [0.487, 0.898, 7.873], [8.041, 7.395, 11.694], [5.47, 3.061, 19.054], [7.997, 10.326, 7.753], [5.934, 3.531, 7.028], [3.774, 6.914, 6.457], [8.164, 3.005, 9.911], [0.425, 2.813, 10.868], [1.614, 9.807, 12.36], [7.532, 3.424, 6.969], [3.333, 3.179, 14.411], [3.947, 5.738, 9.208], [5.308, 9.598, 6.097], [4.627, 8.132, 5.746], [0.841, 7.464, 6.849], [4.285, 0.281, 5.679], [7.167, 8.993, 9.851], [4.208, 9.836, 11.821], [8.79, 9.879, 11.818], [8.826, 1.005, 11.782], [4.343, 5.45, 5.993], [10.314, 6.86, 9.497], [6.893, 6.949, 12.753], [8.087, 1.465, 10.429], [1.281, 3.893, 11.717], [3.129, 1.6, 12.257], [2.621, 5.641, 10.077], [8.078, 1.552, 13.074], [1.712, 0.873, 5.615], [1.651, 5.4, 11.3], [6.86, 3.75, 10.472], [3.762, 3.079, 22.507], [6.637, 8.546, 18.865], [10.379, 8.329, 20.633], [8.962, 8.325, 24.462], [1.35, 8.402, 19.174], [10.259, 3.074, 24.09], [2.348, 8.327, 22.989], [5.011, 3.075, 24.091], [6.483, 10.075, 22.699], [6.593, 1.389, 19.347], [0.847, 7.096, 14.622], [9.011, 6.574, 22.504], [9.287, 10.102, 20.368], [8.962, 1.327, 24.461], [10.259, 6.574, 24.089], [10.26, 10.074, 24.09], [7.596, 1.324, 22.986], [0.857, 4.929, 18.416], [2.622, 8.298, 20.845], [3.925, 3.041, 20.38], [4.84, 5.878, 18.513], [9.011, 10.073, 22.504], [3.713, 8.327, 24.465], [6.544, 4.765, 19.314], [7.922, 3.134, 18.906], [3.713, 4.831, 24.466], [2.347, 4.828, 22.99], [3.892, 6.389, 20.448], [2.071, 7.88, 17.063], [0.903, 4.825, 24.512], [3.713, 1.328, 24.464], [8.962, 4.826, 24.462], [1.234, 6.576, 22.701], [2.579, 1.36, 20.851], [9.013, 3.075, 22.503], [6.156, 8.324, 24.51], [7.897, 4.857, 20.863], [6.484, 3.074, 22.701], [10.401, 1.358, 20.599], [5.01, 10.074, 24.091], [1.413, 1.284, 19.181], [7.821, 8.398, 20.735], [6.155, 1.324, 24.512], [0.199, 10.09, 18.781], [1.233, 3.075, 22.702], [1.234, 10.077, 22.702], [7.597, 4.824, 22.986], [5.428, 10.278, 18.786], [2.346, 1.326, 22.99], [9.098, 6.68, 20.315], [10.372, 6.933, 18.569], [7.596, 8.325, 22.987], [4.083, 9.993, 20.393], [2.497, 4.728, 17.083], [5.221, 4.861, 20.808], [3.762, 10.076, 22.506], [5.01, 6.574, 24.09], [6.483, 6.574, 22.699], [3.762, 6.578, 22.506], [5.132, 1.271, 20.765], [7.207, 8.595, 16.837], [0.904, 8.325, 24.514], [7.901, 10.208, 18.902], [7.891, 1.364, 20.88], [9.342, 3.131, 20.34], [5.049, 3.048, 16.582], [2.67, 4.699, 20.835], [0.904, 1.324, 24.514], [4.706, 8.144, 17.296], [6.155, 4.824, 24.512], [5.1, 8.156, 20.213], [10.136, 5.035, 16.845], [2.784, 1.147, 16.347], [7.542, 6.585, 18.9], [2.909, 2.622, 18.6], [7.424, 9.194, 15.162], [2.569, 6.911, 14.163], [3.415, 8.556, 13.934], [5.771, 9.546, 14.132], [10.045, 7.43, 16.453], [7.395, 7.446, 14.208], [7.306, 0.629, 15.324], [2.678, 10.051, 18.961], [10.318, 4.974, 20.226], [8.727, 4.038, 15.896], [3.513, 6.628, 17.271], [2.47, 6.001, 12.565], [0.286, 9.634, 13.782], [7.257, 3.301, 14.853], [3.863, 9.958, 16.677], [2.402, 6.474, 19.006], [3.748, 6.154, 15.394], [5.481, 1.819, 13.627], [3.338, 2.979, 16.402]]}, "structure_after_r2SCAN": {"cell_angstrom": [10.5, 10.5, 30.0], "elements": "O Si O Si O O O O O O Si O Si O O O O Si O Si O O O Si O O Si O O O O Si Si Si O O Si O Si O O O O O O O Si Si Si O Si O Si Si O Si O O O O Si O Si Si O O O O O O Si O O Hf O O Hf Hf Hf Hf O Hf O O Hf O Hf Hf Hf Hf O Hf O O O Hf O O Hf Hf O O O O O O O O O O O Hf Hf O O O O O Hf O Hf Hf O Hf Hf O O O Hf O O O O O O O Hf O O O O O O O O O O Ta Ta O O Hg O O O O Hg Ta O Hg O Hg O O O Ta", "tags": "0111001110100100101001000110011000001110001100011101000001111011111110112112122221121222211112211221122221221212112122212112111222211211111212111111111111111111111111", "positions_angstrom": [[3.092, 1.121, 7.852], [8.478, 8.667, 10.739], [5.229, 5.692, 10.201], [4.804, 8.854, 12.917], [2.183, 6.984, 6.061], [3.866, 6.94, 8.102], [1.382, 2.325, 9.671], [9.784, 8.378, 9.822], [4.641, 3.75, 11.995], [9.058, 6.115, 8.77], [2.84, 0.072, 11.539], [5.565, 9.463, 7.694], [1.804, 0.98, 8.818], [0.308, 6.214, 10.872], [3.583, 2.873, 6.038], [0.832, 9.074, 6.7], [9.58, 3.6, 10.425], [8.568, 6.41, 7.26], [2.306, -0.024, 9.988], [7.041, 9.083, 8.255], [3.903, 4.361, 8.335], [6.706, 5.319, 12.443], [1.005, 6.893, 8.373], [4.42, 4.039, 6.821], [9.868, 6.897, 6.37], [0.394, 2.689, 18.411], [5.816, 4.609, 11.282], [9.535, 0.22, 5.691], [8.294, 2.97, 8.321], [10.373, 1.567, 11.78], [5.52, 7.554, 12.3], [8.001, 0.454, 6.224], [0.483, 0.132, 6.426], [3.167, 1.306, 6.247], [6.786, 10.088, 5.486], [8.024, 4.979, 6.637], [4.195, 2.515, 12.976], [9.362, 9.381, 15.065], [6.948, 1.748, 14.296], [7.524, 7.674, 7.502], [7.779, 2.079, 6.046], [0.487, 0.898, 7.873], [8.096, 7.326, 11.524], [5.511, 2.793, 18.707], [7.997, 10.326, 7.753], [5.934, 3.531, 7.028], [3.774, 6.914, 6.457], [8.172, 2.988, 9.912], [0.436, 2.819, 10.877], [1.719, 9.872, 12.417], [7.532, 3.424, 6.969], [3.365, 2.904, 14.319], [3.947, 5.738, 9.208], [5.308, 9.598, 6.097], [4.627, 8.132, 5.746], [0.841, 7.464, 6.849], [4.285, 0.281, 5.679], [7.172, 9.032, 9.847], [4.234, 9.724, 11.694], [8.811, 9.862, 11.793], [8.836, 0.994, 11.826], [4.343, 5.45, 5.993], [10.314, 6.865, 9.49], [6.977, 6.898, 12.616], [8.077, 1.473, 10.489], [1.288, 3.91, 11.711], [3.245, 1.564, 12.049], [2.659, 5.664, 10.135], [8.148, 1.48, 13.182], [1.712, 0.873, 5.615], [1.651, 5.44, 11.341], [6.848, 3.724, 10.415], [3.806, 2.767, 22.161], [6.644, 8.234, 18.547], [10.417, 8.012, 20.344], [9.007, 8.013, 24.116], [1.332, 8.078, 18.935], [10.303, 2.762, 23.744], [2.392, 8.014, 22.643], [5.055, 2.762, 23.745], [6.527, 9.762, 22.353], [6.621, 1.094, 18.95], [0.616, 7.212, 14.293], [9.056, 6.261, 22.158], [9.289, 9.807, 20.034], [9.006, 1.015, 24.115], [10.303, 6.262, 23.743], [10.305, 9.761, 23.744], [7.64, 1.012, 22.64], [1.03, 4.613, 18.12], [2.643, 7.965, 20.53], [4.0, 2.736, 20.059], [4.997, 5.588, 18.189], [9.055, 9.761, 22.158], [3.758, 8.015, 24.119], [6.612, 4.463, 19.0], [7.997, 2.84, 18.546], [3.757, 4.519, 24.12], [2.391, 4.515, 22.644], [3.954, 6.105, 20.092], [2.199, 7.35, 16.261], [0.948, 4.512, 24.166], [3.757, 1.016, 24.118], [9.007, 4.514, 24.116], [1.278, 6.264, 22.355], [2.625, 1.001, 20.501], [9.057, 2.763, 22.157], [6.2, 8.012, 24.164], [7.967, 4.538, 20.532], [6.529, 2.762, 22.355], [10.442, 1.033, 20.24], [5.055, 9.762, 23.745], [1.439, 0.933, 18.813], [7.865, 8.088, 20.401], [6.199, 1.012, 24.166], [0.204, 9.739, 18.456], [1.278, 2.763, 22.356], [1.278, 9.764, 22.356], [7.642, 4.512, 22.64], [5.432, 9.975, 18.45], [2.39, 1.014, 22.644], [9.132, 6.362, 19.983], [10.415, 6.652, 18.196], [7.64, 8.013, 22.641], [4.106, 9.709, 20.054], [2.768, 4.328, 16.885], [5.266, 4.569, 20.485], [3.806, 9.764, 22.16], [5.054, 6.262, 23.744], [6.527, 6.262, 22.353], [3.807, 6.265, 22.16], [5.189, 0.98, 20.404], [7.262, 8.294, 16.606], [0.949, 8.013, 24.168], [7.908, 9.904, 18.584], [7.928, 1.08, 20.511], [9.404, 2.822, 19.988], [5.04, 2.032, 16.348], [2.698, 4.413, 20.407], [0.949, 1.012, 24.168], [4.711, 7.87, 17.025], [6.199, 4.511, 24.166], [5.121, 7.866, 19.919], [10.514, 4.635, 16.443], [2.398, 0.801, 16.276], [7.613, 6.273, 18.578], [2.991, 2.24, 18.335], [7.489, 9.139, 15.028], [2.48, 6.962, 14.273], [3.496, 8.462, 13.86], [5.865, 9.496, 13.927], [10.095, 7.128, 16.116], [7.55, 7.436, 14.02], [7.211, 0.54, 15.357], [2.69, 9.66, 18.62], [10.368, 4.691, 19.844], [8.849, 3.831, 15.746], [3.71, 6.214, 16.861], [2.359, 6.055, 12.644], [0.313, 9.736, 13.755], [7.192, 3.208, 14.946], [3.776, 9.679, 16.375], [2.51, 6.306, 18.547], [3.868, 5.854, 15.006], [5.563, 1.766, 13.45], [3.36, 2.476, 16.228]]}, "run_times": ["melt and quench of 2 cells with the learned potential PET-MAD, 64 runs (166 atoms): 2,967 to 5,848 s each on 4 vCPUs (AMD EPYC, Intel Xeon).", "r²SCAN relaxation, 120 runs (166 atoms): 178 to 1,209 s each on 16 vCPUs (AMD EPYC, Intel Xeon).", "HSE06 single point, 3 runs (166 atoms): 631 to 930 s each on 16 vCPUs (AMD EPYC, Intel Xeon)."]}